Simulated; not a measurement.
{"formula": "C4H5N5O4", "space_group": "Pc", "property": "band gap", "method": {"name": "HSE06, without phonons or spin–orbit coupling, but for the values that name the coupling", "program": "dft", "known_error": ""}, "notes": ["HSE06's band edges were sought on its k-mesh, at points where the ground state's bands lie at or near their edges, and where its own levels pointed to a narrower gap. So a place that symmetry doesn't fix is usually taken from those bands, and is only rough.", "Coordinates of k are in the reciprocal axes of the conventional cell."], "values": {"band_gap_eV": 2.45, "gap_type": "indirect, but nearly direct", "valence_top_at": "zone-boundary point k = (0.5, 0, 0)", "conduction_bottom_at": "near k = (0.32, 0, 0.34)", "least_direct_gap_eV": 2.47, "least_direct_gap_at": "zone-boundary point k = (0.5, 0, 0)", "band_gap_with_spin_orbit_eV": 2.45}, "structure": {"cell": {"a": 4.116, "b": 11.707, "c": 7.073, "beta": 98.53}, "sites": [["C", "2a", 0, 0.1459, 0], ["C", "2a", 0.1065, 0.261, 0.0238], ["C", "2a", 0.4615, 0.2713, 0.3412], ["C", "2a", 0.8945, 0.315, 0.8706], ["H", "2a", 0.2765, 0.224, 0.4043], ["H", "2a", 0.3554, 0.3966, 0.1278], ["H", "2a", 0.532, 0.3463, 0.4277], ["H", "2a", 0.674, 0.216, 0.3399], ["H", "2a", 0.6192, 0.0724, 0.7934], ["O", "2a", -0.0104, 0.046, 0.5217], ["O", "2a", 0.1058, 0.4926, 0.9101], ["O", "2a", 0.3979, 0.0478, 0.1866], ["O", "2a", 0.6714, 0.4668, 0.6972], ["N", "2a", 0.1333, 0.044, 0.0743], ["N", "2a", 0.3287, 0.3118, 0.1507], ["N", "2a", 0.6815, 0.243, 0.7729], ["N", "2a", 0.7444, 0.1433, 0.8519], ["N", "2a", 0.8885, 0.4317, 0.8221]], "relaxed_in": "r²SCAN+rVV10", "starting_structure": "a measured one from the Crystallography Open Database"}, "ground_state": {"method": "r²SCAN+rVV10", "program": "dft", "energy_above_hull_meV_per_atom": 564, "band_gap_eV": 1.75, "magnetic_order": "none"}, "notes_on_the_results": {"notes": ["Spin–orbit coupling doesn't change the gap in r²SCAN on this structure, and so is taken not to change HSE06's.", "The remaining notes are on the crystal's structure and ground state.", "Its volume ends 5% smaller than in the measured structure from which it began. The calculation leaves out thermal and zero-point expansion."]}, "run_times": {"this_property": ["HSE06 single point with band energies (36 atoms, 30 k-points, bands at 7 k-points): 20 s on 16 vCPUs (AMD EPYC).", "r²SCAN single point (36 atoms, 36 k-points): 16 s on 4 vCPUs (AMD EPYC).", "r²SCAN single point (36 atoms, 112 k-points): 15 s on 16 vCPUs (AMD EPYC).", "r²SCAN single point with band energies, 2 runs (36 atoms, 36 k-points): 10 s (bands at 16 k-points) and 25 s (bands at 84 k-points) on 16 vCPUs (AMD EPYC).", "r²SCAN+SOC single point with band energies (36 atoms, 36 k-points, with a search for the band edges over many further k-points): 75 s on 16 vCPUs (AMD EPYC).", "Together these used 40 vCPU-minutes.", "Of these, the runs added for a study of the band edges with spin–orbit coupling (methods run: r²SCAN, r²SCAN+SOC) used 34 vCPU-minutes.", "A calculation may also rest on runs that weren't added for it."]}}